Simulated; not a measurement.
{"formula": "SrPtBi", "space_group": "Pnma", "property": "relaxed structure and formation energy", "method": {"name": "r²SCAN+rVV10", "program": "dft"}, "notes": ["A learned potential took the relaxation's first steps, and DFT finished it. No distortion of lower symmetry was looked for, except any that an order of spins or orbitals brings, so the crystal may be unstable against one.", "The hull is built from a list of measured and predicted phases of these elements, in the same method. Most of those were relaxed by a learned potential and then loosely by DFT, which in a few left the potential's cell as it was.", "In our tests the cohesive energies of 22 transition metals missed by 0.4 eV per atom on average, and a compound carries its elements' errors in proportion.", "Without spin–orbit coupling, which lowers free atoms of Tl, Pb, Bi and Po, the cohesive energy is too high.", "The states at the Fermi level are averaged over about 0.1 eV.", "The formation energy is relative to fcc Sr (ferromagnetic in r²SCAN+rVV10, unlike the real metal; the moments lower that metal by about 8 meV per Sr atom), fcc Pt and rhombohedral Bi."], "values": {"formation_energy_eV_per_atom": -0.868, "energy_above_hull_meV_per_atom": 0, "cohesive_energy_eV_per_atom": 4.41, "band_gap_eV": 0.0, "states_at_fermi_level_per_eV_per_atom": 0.48, "unenhanced_sommerfeld_coefficient_mJ_per_K2_per_mol_of_atoms": 1.14, "density_g_per_cm3": 10.63, "volume_Å3_per_atom": 25.61, "magnetic_order": "none", "formation_energy_with_spin_orbit_eV_per_atom": -0.81, "band_gap_with_spin_orbit_eV": 0.0, "states_at_fermi_level_with_spin_orbit_per_eV_per_atom": 0.5, "dimensions_of_bonding": 3, "is_polar": false, "nearest_neighbours_Å": {"Pt–Bi": 2.8, "Sr–Pt": 3.24}, "neighbours": {"Sr": "6 Pt at 3.24 to 3.62 Å, 6 Bi at 3.34 to 3.51 Å and 4 Sr at 4.00 Å", "Pt": "4 Bi (2 at 2.80, 1 at 2.83 and 1 at 2.94 Å) and 6 Sr at 3.24 to 3.62 Å", "Bi": "4 Pt (2 at 2.80, 1 at 2.83 and 1 at 2.94 Å) and 6 Sr at 3.34 to 3.51 Å"}, "shortest_distances_of_other_pairs_Å": {"Bi–Bi": 3.96}, "lowest_mixture_of_other_formulas": [{"formula": "Sr3Pt2Bi3", "space_group": "Cmcm", "share_of_atoms": 0.727, "formation_energy_eV_per_atom": -0.887, "structure_is_from": "Alexandria"}, {"formula": "SrPt2", "space_group": "Fd-3m", "share_of_atoms": 0.182, "formation_energy_eV_per_atom": -0.928, "structure_is_from": "the Materials Project"}, {"formula": "PtBi2", "space_group": "Pbca", "share_of_atoms": 0.091, "formation_energy_eV_per_atom": -0.274, "structure_is_from": "the Materials Project"}], "energy_above_that_mixture_meV_per_atom": -30}, "structure": {"cell": {"a": 7.791, "b": 4.792, "c": 8.231}, "sites": [["Sr", "4c", 0.0112, 0.25, 0.1943], ["Pt", "4c", 0.3021, 0.25, 0.9124], ["Bi", "4c", 0.1796, 0.25, 0.5884]], "relaxed_in": "r²SCAN+rVV10", "before_relaxation": {"source": "a calculated one from the Alexandria database", "space_group": "Pnma", "cell": {"a": 7.884, "b": 4.848, "c": 8.364}, "sites": [["Sr", "4c", 0.0118, 0.25, 0.1947], ["Pt", "4c", 0.3002, 0.25, 0.9118], ["Bi", "4c", 0.1789, 0.25, 0.5876]]}}, "notes_on_the_results": {"notes": ["The values with spin–orbit coupling rest on a further run, with no atom moved. All the others leave it out. In our tests on four compounds of Pb, formation energies lay 0.12 eV per atom below measured enthalpies on average without the coupling, and 0.03 below with it. The coupling's change in the states at the Fermi level is only rough, above all near a band's edge, since its tetrahedra aren't corrected for the bands' curvature.", "Only estimates put some other structures of this formula higher, so one may still be lower. They rest partly on a stored DFT result in the DFT code's r²SCAN, shifted by a fit to the scale of the DFT code's r²SCAN+rVV10, and partly on a structure that a learned potential relaxed, and DFT didn't. The nearest are in space groups P-6m2 and P6_3/mmc, and are estimated to lie about 45 and 60 meV per atom higher.", "The relaxed crystal is itself among the listed phases, one from Alexandria.", "No lower state came from starting with parallel or opposed spins."], "on_the_method": {"known_error": "On compounds with a large volume per atom in our tests, it missed measured formation enthalpies by 0.06 eV per atom and volumes by 1.7% on average. Its competing phases and elements may have used any of our builds. Put on one zero, their energies agreed within 0.13 meV per atom in nine of ten, but about one magnetic run in fifty ended in another state."}}, "run_times": {"relaxation_and_ground_state": ["The learned potential PET-MAD, first guess at the structure, which DFT may not use (12 atoms): 18 s on 4 vCPUs (AMD EPYC).", "r²SCAN+rVV10 single point, 3 runs (12 atoms): from 13 s (45 k-points, spin-polarised) to 20 s (128 k-points, light settings) on 4 vCPUs (AMD EPYC), summing to 51 s.", "r²SCAN+rVV10 single point, 9 runs: from 9 s (12 atoms, 108 k-points, spin-polarised, light settings) to 20 s (24 atoms, 54 k-points, spin-polarised, light settings) on 16 vCPUs (AMD EPYC), summing to 2.0 min.", "r²SCAN+rVV10 relaxation (12 atoms, 128 k-points, 5 steps): 17 s on 16 vCPUs (AMD EPYC).", "r²SCAN+rVV10 single point with band energies (12 atoms, 160 k-points, bands at 158 k-points): 23 s on 16 vCPUs (AMD EPYC).", "r²SCAN+rVV10 single point with density of states (12 atoms, 72 k-points, 576-point k-mesh for the density of states): 18 s on 16 vCPUs (AMD EPYC).", "r²SCAN+rVV10+SOC single point with density of states (12 atoms, 72 k-points, 576-point k-mesh for the density of states): 55 s on 16 vCPUs (AMD EPYC).", "Together these used 68 vCPU-minutes."]}}